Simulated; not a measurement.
{"formula": "La2ZrPt3Si4", "space_group": "P-4m2", "property": "relaxed structure and formation energy", "method": {"name": "r²SCAN", "program": "dft", "known_error": "On alloys and other crystals with few anions or none in our tests, it missed measured formation enthalpies by 0.05 eV per atom and volumes by 1.5% on average. Its competing phases and elements may have used any of our builds. Put on one zero, their energies agreed within 0.13 meV per atom in nine of ten, but about one magnetic run in fifty ended in another state."}, "notes": ["A learned potential took the relaxation's first steps, and DFT finished it. No distortion of lower symmetry was looked for, except any that an order of spins or orbitals brings, so the crystal may be unstable against one.", "The values with spin–orbit coupling rest on a further run, with no atom moved. All the others leave it out.", "The hull is built from a list of measured and predicted phases of these elements, in the same method. Most of those were relaxed by a learned potential and then loosely by DFT, which in a few left the potential's cell as it was.", "In our tests the cohesive energies of 22 transition metals missed by 0.4 eV per atom on average, and a compound carries its elements' errors in proportion.", "The states at the Fermi level are averaged over about 0.1 eV.", "A label such as Pt1 counts that element's sites, in the structure's order.", "Our list of phases has no other structure of this formula, so none was compared."], "values": {"formation_energy_eV_per_atom": -1.124, "energy_above_hull_meV_per_atom": 62, "cohesive_energy_eV_per_atom": 6.05, "band_gap_eV": 0.0, "states_at_fermi_level_per_eV_per_atom": 0.37, "unenhanced_sommerfeld_coefficient_mJ_per_K2_per_mol_of_atoms": 0.88, "density_g_per_cm3": 9.18, "volume_Å3_per_atom": 19.3, "magnetic_order": "none", "formation_energy_with_spin_orbit_eV_per_atom": -1.119, "band_gap_with_spin_orbit_eV": 0.0, "states_at_fermi_level_with_spin_orbit_per_eV_per_atom": 0.38, "dimensions_of_bonding": 3, "is_polar": false, "nearest_neighbours_Å": {"Pt–Si": 2.44, "Zr–Si": 2.67, "La–Si": 3.25}, "neighbours": {"La": "8 Si (4 at 3.25 and 4 at 3.27 Å), 6 Pt (4 at 3.29 and 2 at 3.52 Å) and 2 Zr at 3.52 Å", "Zr": "4 Si at 2.67 Å, 4 Pt at 3.02 Å and 4 La at 3.52 Å", "Pt1": "4 Si at 2.67 Å, 4 Zr at 3.02 Å and 4 La at 3.52 Å", "Pt2": "5 Si (4 at 2.44 and 1 at 2.50 Å) and 4 La at 3.29 Å", "Si1 and Si2": "4 Pt at 2.44 Å, 4 Si at 3.02 Å and 4 La at 3.27 Å", "Si3": "3 Pt (1 at 2.50 and 2 at 2.67 Å), 2 Zr at 2.67 Å and 4 La at 3.25 Å"}, "shortest_distances_of_other_pairs_Å": {"Pt–Pt": 3.84}, "lowest_mixture_of_other_formulas": [{"formula": "La2PtSi3", "space_group": "P6/mmm", "share_of_atoms": 0.3, "formation_energy_eV_per_atom": -1.102, "structure_is_from": "our own calculations"}, {"formula": "ZrPtSi", "space_group": "Pnma", "share_of_atoms": 0.3, "formation_energy_eV_per_atom": -1.236, "structure_is_from": "the Materials Project"}, {"formula": "LaPt2Si2", "space_group": "P4/nmm", "share_of_atoms": 0.25, "formation_energy_eV_per_atom": -1.189, "structure_is_from": "the Materials Project"}, {"formula": "LaPtSi", "space_group": "I4_1md", "share_of_atoms": 0.15, "formation_energy_eV_per_atom": -1.249, "structure_is_from": "the Materials Project"}], "energy_above_that_mixture_meV_per_atom": 62}, "structure": {"cell": {"a": 4.277, "c": 10.554}, "sites": [["La", "2g", 0, 0.5, 0.265], ["Zr", "1a", 0, 0, 0], ["Pt", "1b", 0.5, 0.5, 0], ["Pt", "2g", 0, 0.5, 0.6119], ["Si", "1c", 0.5, 0.5, 0.5], ["Si", "1d", 0, 0, 0.5], ["Si", "2g", 0, 0.5, 0.8485]], "relaxed_in": "r²SCAN", "before_relaxation": {"source": "a calculated one from the Alexandria database", "space_group": "P-4m2", "cell": {"a": 4.288, "c": 10.577}, "sites": [["La", "2g", 0, 0.5, 0.2645], ["Zr", "1a", 0, 0, 0], ["Pt", "1b", 0.5, 0.5, 0], ["Pt", "2g", 0, 0.5, 0.6128], ["Si", "1c", 0.5, 0.5, 0.5], ["Si", "1d", 0, 0, 0.5], ["Si", "2g", 0, 0.5, 0.8486]]}}, "notes_on_the_results": {"notes": ["The formation energy is relative to double hcp La, ω-Zr (lower in r²SCAN than its usual form), fcc Pt and diamond Si.", "No lower state came from starting with parallel spins."]}, "run_times": {"relaxation_and_ground_state": ["The learned potential PET-MAD, first guess at the structure, which DFT may not use (10 atoms): 13 s on 4 vCPUs (Intel Xeon).", "r²SCAN single point, 5 runs (10 atoms): from 13 s (192 k-points, light settings) to 24 s (192 k-points, spin-polarised, light settings) on 4 vCPUs (AMD EPYC), summing to 91 s.", "r²SCAN relaxation (10 atoms, 196 k-points, 5 steps): 24 s on 4 vCPUs (AMD EPYC).", "r²SCAN single point with band energies (10 atoms, 256 k-points, bands at 115 k-points): 12 s on 16 vCPUs (AMD EPYC).", "r²SCAN single point with density of states (10 atoms, 147 k-points, 1,176-point k-mesh for the density of states): 10 s on 16 vCPUs (AMD EPYC).", "r²SCAN+SOC single point with density of states (10 atoms, 147 k-points, 1,176-point k-mesh for the density of states): 40 s on 16 vCPUs (AMD EPYC).", "Together these used 25 vCPU-minutes."]}}